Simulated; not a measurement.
{"formula": "CuMnFeTe3", "space_group": "P2_1/m", "property": "one free layer's structure and bands, and the energy to peel it off the crystal", "method": {"name": "r²SCAN+rVV10", "program": "dft", "known_error": "Layers with moments or a Hubbard U are all but untested against measurement, and in our tests of r²SCAN+rVV10 on others its exfoliation energies lay within the wide scatter of measurements for three crystals and 35% under the one measurement for a fourth, and of gapless layers only graphene has been compared, whose work function it put 0.3 eV too low."}, "notes": ["The layer's values leave out spin–orbit coupling.", "The free layer keeps the order of spins that it has within the crystal, and no other was tried.", "r²SCAN can give a metal moments that the real one lacks, so the layer's may be false, and so may the bands that it has with them.", "The shortest contact between the crystal's layers is Te–Te.", "The layer was relaxed with about 14 Å of vacuum between its images, keeping its symmetry, and wasn't tested for distortions or unstable vibrations. Its cell is converged to about 0.3% by its stress, with any steps made between relaxations in fixed cells.", "The space group and the ground state are the bulk crystal's, as are the sizes of the errors in the later notes, though their warnings about the method hold for the layer too.", "The remaining notes are on the crystal's structure and ground state.", "r²SCAN+rVV10 can give a metal moments that are too large, or that the real one lacks, and can choose the wrong order."], "values": {"exfoliation_energy_meV_per_Å2": 20.5, "exfoliation_energy_meV_per_atom": 72, "layer_band_gap_eV": 0.0, "layer_states_at_fermi_level_per_eV_per_atom": 0.43, "layer_work_function_eV": 4.94, "layer_magnetic_order": "ferrimagnetic", "layer_net_moment_μB_per_formula_unit": 0.68, "layer_thickness_between_outermost_nuclei_Å": 3.84, "layer_strain_when_freed_percent": {"least": -1.1, "greatest": 0.4}, "layer_spacing_in_the_crystal_Å": 6.86, "shortest_contact_between_layers_Å": 3.88}, "structure": {"free_layer": {"layer_group_in_its_standard_setting": "p2_1/m11", "cell": {"a": 3.689, "b": 11.344, "gamma": 90.0}, "columns": ["element", "x", "y", "height_Å", "moment_within_its_sphere_μB"], "atoms": [["Cu", 0.75, 0.0815, -0.028, -0.01], ["Cu", 0.25, 0.9185, 0.028, -0.01], ["Mn", 0.75, 0.7141, -0.261, 3.9], ["Mn", 0.25, 0.2859, 0.261, 3.9], ["Fe", 0.75, 0.4631, -0.736, -2.98], ["Fe", 0.25, 0.5369, 0.736, -2.98], ["Te", 0.25, 0.5917, -1.92, -0.07], ["Te", 0.75, 0.9096, -1.781, -0.02], ["Te", 0.75, 0.2546, -1.747, -0.1], ["Te", 0.25, 0.7454, 1.747, -0.1], ["Te", 0.25, 0.0904, 1.781, -0.02], ["Te", 0.75, 0.4083, 1.92, -0.07]], "relaxed_in": "r²SCAN+rVV10"}, "bulk_crystal": {"cell": {"a": 7.708, "b": 3.731, "c": 10.372, "beta": 104.27}, "sites": [["Cu", "2e", 0.0866, 0.25, 0.0804], ["Mn", "2e", 0.7334, 0.25, 0.7058], ["Fe", "2e", 0.5388, 0.25, 0.4301], ["Te", "2e", 0.0837, 0.25, 0.8293], ["Te", "2e", 0.2177, 0.25, 0.4914], ["Te", "2e", 0.4347, 0.25, 0.1728]], "relaxed_in": "r²SCAN+rVV10", "starting_structure": "a calculated one from the Open Quantum Materials Database"}}, "ground_state": {"method": "r²SCAN+rVV10", "program": "dft", "energy_above_hull_meV_per_atom": 45, "magnetic_order": "ferrimagnetic"}, "run_times": {"this_property": ["r²SCAN+rVV10 single point, 12 runs (12 atoms, spin-polarised): from 23 s (75 k-points, cell with vacuum) to 1.9 min (750 k-points) on 16 vCPUs (AMD EPYC), summing to 15 min.", "r²SCAN+rVV10 relaxation in a fixed cell, 4 runs (12 atoms, 75 k-points, spin-polarised, cell with vacuum): from 36 s (5 steps) to 40 s (4 steps) on 16 vCPUs (AMD EPYC), summing to 2.5 min.", "r²SCAN+rVV10 single point with band energies (12 atoms, 75 k-points, bands at 118 k-points, spin-polarised, cell with vacuum): 2.0 min on 16 vCPUs (AMD EPYC).", "Together these used 5.1 vCPU-hours."]}}